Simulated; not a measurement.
{"formula": "La2ZrFe9", "space_group": "R-3m", "property": "plasma frequency and Fermi velocity", "method": {"name": "r²SCAN", "program": "The DFT code and BoltzTraP2 26.3.1", "known_error": "In our tests on 28 metals, its plasma frequencies missed the measured ones by 13% in the median and were mostly too high, most of all in the magnets Fe and FeSn, at 1.7 and 2.6 times the measured."}, "notes": ["BoltzTraP2 interpolated the bands from 826 irreducible k-points. The sums over the Fermi surface are at 300 K, without spin–orbit coupling. The plasma frequency is Drude's, unscreened. All electrons are taken to have one mean free path λ, which isn't calculated. Correlations that make electrons heavier are left out.", "These are the figures of the magnetic order that is given, and can change much with that order.", "The remaining notes are on the crystal's structure and ground state.", "r²SCAN puts the magnetic metals Cr, Fe and Co too low in energy beside many of their compounds, so one that has been made can seem unstable, most of all where that element is among its competing phases.", "r²SCAN can give a metal moments that are too large, or that the real one lacks, and can choose the wrong order."], "structure": {"cell": {"a": 5.086, "c": 25.506}, "sites": [["La", "6c", 0, 0, 0.1401], ["Zr", "3a", 0, 0, 0], ["Fe", "3b", 0, 0, 0.5], ["Fe", "6c", 0, 0, 0.3328], ["Fe", "18h", 0.1645, 0.8355, 0.4107]], "relaxed_in": "r²SCAN", "starting_structure": "a guess, made by putting other elements into a known structure and scaling its cell"}, "values": {"plasma_frequency_eV": 3.18, "rms_fermi_velocity_1e5_m_per_s": 2.75, "resistivity_times_mean_free_path_1e-16_ohm_m2": 15.4, "lowest_plasma_frequency_eV": 2.92, "highest_plasma_frequency_eV": 3.3, "resistivity_times_mean_free_path_along_best_axis_1e-16_ohm_m2": 13.3, "resistivity_times_mean_free_path_along_worst_axis_1e-16_ohm_m2": 22.7, "spin_polarisation_of_current_percent": 13}, "ground_state": {"method": "r²SCAN", "program": "dft", "energy_above_hull_meV_per_atom": 178, "magnetic_order": "ferrimagnetic"}, "notes_on_the_results": {"notes": ["The plasma frequency is 3.30 eV in the ab plane and 2.92 along c, with a root mean square of 3.18.", "The resistivity times λ is 13.3 × 10⁻¹⁶ Ω m² in the ab plane and 22.7 along c, with a harmonic mean of 15.4.", "The mean plasma frequency is 2.39 eV for the majority spin and 2.09 eV for the minority spin, which add in squares. In these sums the two spins have 0.21 and 0.60 states per eV and atom, with root-mean-square velocities of 4.07 and 2.11 × 10⁵ m/s. With one relaxation time, the current's spin polarisation is 13%, in favour of the majority spin."]}, "run_times": {"this_property": ["r²SCAN single point with band energies, 9 runs (12 atoms, 500 k-points, spin-polarised): from 20 s (bands at 58 k-points) to 40 s (bands at 320 k-points) on 16 vCPUs, summing to 4.8 min.", "BoltzTraP2, band interpolation and Boltzmann transport, 4 runs (12 atoms, 18 bands): from 5 s (58 irreducible k-points) to 12 s (826 irreducible k-points) on 4 vCPUs (AMD EPYC), summing to 28 s.", "Together these used 79 vCPU-minutes."]}}